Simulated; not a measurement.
{"formula": "C12H10MnN4O10", "space_group": "C2/c", "property": "electric field gradients and quadrupole couplings", "method": {"name": "r²SCAN+rVV10", "program": "dft", "known_error": "In our tests on 74 crystals, none a known magnet or with a U, 83 quadrupole couplings lay typically 10% from the measured ones, but small ones can be far off, and in four salts with nearly degenerate d orbitals Fe's Mössbauer splittings were mostly 1.6 to 3 times too large."}, "notes": ["The gradients are for atoms at rest. Vzz is the tensor's principal value of largest size. A coupling is the size of eQVzz/h, for the isotope's tabulated quadrupole moment Q (Stone, IAEA, INDC(NDS)-0833, 2021). A site's number counts its element's sites in the structure's order.", "The gradients are those of the magnetic state, whose order, uneven filling of the orbitals or slight distortion can give a site a gradient or an asymmetry that the structure's symmetry forbids. Where it makes a site's atoms differ, the largest is given. An NQR line leaves out the hyperfine field of that order, which would split it.", "Our tests had no ²H, and no ¹⁴N in a molecule. Where water or a CH₃, NH₃ or NH₄ group turns, a measured coupling is an average, and can be far smaller.", "The remaining notes are on the crystal's structure and ground state.", "Without a U, the gap in r²SCAN+rVV10 of a compound with moments on an open d shell can be several times too narrow.", "r²SCAN+rVV10 can choose the wrong magnetic order, or give one to a crystal that really has none."], "caution": "Some of these results are doubtful; see the notes after them.", "structure": {"cell": {"a": 14.279, "b": 8.247, "c": 12.837, "beta": 114.11}, "sites": [["Mn", "4e", 0, 0.0112, 0.25], ["C", "8f", 0.0085, 0.1873, 0.9542], ["C", "8f", 0.0174, 0.2754, 0.4687], ["C", "8f", 0.0568, 0.3183, 0.1514], ["C", "8f", 0.1161, 0.1336, 0.9784], ["C", "8f", 0.1599, 0.1885, 0.6743], ["C", "8f", 0.185, 0.2819, 0.5989], ["O", "8f", 0.0851, 0.2071, 0.2245], ["O", "8f", 0.0789, 0.4654, 0.1697], ["O", "8f", 0.1278, 0.0401, 0.9071], ["O", "8f", 0.1427, 0.4405, 0.872], ["O", "8f", 0.186, 0.1846, 0.0687], ["N", "8f", 0.0631, 0.1453, 0.6478], ["N", "8f", 0.1139, 0.3253, 0.4977], ["H", "8f", 0.1196, 0.516, 0.289], ["H", "8f", 0.1365, 0.4676, 0.4222], ["H", "8f", 0.2174, 0.1519, 0.7568], ["H", "8f", 0.2174, 0.3905, 0.9029], ["H", "8f", 0.2628, 0.3237, 0.6215]], "relaxed_in": "r²SCAN+rVV10", "starting_structure": "a measured one from the Crystallography Open Database"}, "values": {"sites": {"Mn": {"Vzz_1e21_V_per_m2": 1.65, "asymmetry": 0.54, "Vzz_axis": "along b", "isotope": "55Mn", "quadrupole_coupling_size_MHz": 13.2, "highest_NQR_line_MHz": 3.76}, "C1": {"Vzz_1e21_V_per_m2": 2.25, "asymmetry": 0.74}, "C2": {"Vzz_1e21_V_per_m2": 3.02, "asymmetry": 0.56}, "C3": {"Vzz_1e21_V_per_m2": 3.48, "asymmetry": 0.13}, "C4": {"Vzz_1e21_V_per_m2": 3.45, "asymmetry": 0.2}, "C5": {"Vzz_1e21_V_per_m2": 3.15, "asymmetry": 0.81}, "C6": {"Vzz_1e21_V_per_m2": 3.69, "asymmetry": 0.72}, "O1": {"Vzz_1e21_V_per_m2": -11.7, "asymmetry": 0.75, "isotope": "17O", "quadrupole_coupling_size_MHz": 7.23, "highest_NQR_line_MHz": 1.99}, "O2": {"Vzz_1e21_V_per_m2": -11.5, "asymmetry": 0.61, "isotope": "17O", "quadrupole_coupling_size_MHz": 7.13, "highest_NQR_line_MHz": 2.01}, "O3": {"Vzz_1e21_V_per_m2": -11.7, "asymmetry": 0.67, "isotope": "17O", "quadrupole_coupling_size_MHz": 7.25, "highest_NQR_line_MHz": 2.03}, "O4": {"Vzz_1e21_V_per_m2": -11.6, "asymmetry": 0.15, "isotope": "17O", "quadrupole_coupling_size_MHz": 7.21, "highest_NQR_line_MHz": 2.15}, "O5": {"Vzz_1e21_V_per_m2": -11.2, "asymmetry": 0.69, "isotope": "17O", "quadrupole_coupling_size_MHz": 6.95, "highest_NQR_line_MHz": 1.94}, "N1": {"Vzz_1e21_V_per_m2": -8.68, "asymmetry": 0.46, "isotope": "14N", "quadrupole_coupling_size_MHz": 4.29, "highest_NQR_line_MHz": 3.71}, "N2": {"Vzz_1e21_V_per_m2": -8.78, "asymmetry": 0.33, "isotope": "14N", "quadrupole_coupling_size_MHz": 4.34, "highest_NQR_line_MHz": 3.62}, "H1": {"Vzz_1e21_V_per_m2": 1.58, "asymmetry": 0.23, "isotope": "2H", "quadrupole_coupling_size_MHz": 0.109, "highest_NQR_line_MHz": 0.088}, "H2": {"Vzz_1e21_V_per_m2": 2.06, "asymmetry": 0.18, "isotope": "2H", "quadrupole_coupling_size_MHz": 0.142, "highest_NQR_line_MHz": 0.113}, "H3": {"Vzz_1e21_V_per_m2": 2.73, "asymmetry": 0.07, "isotope": "2H", "quadrupole_coupling_size_MHz": 0.188, "highest_NQR_line_MHz": 0.145}, "H4": {"Vzz_1e21_V_per_m2": 1.31, "asymmetry": 0.24, "isotope": "2H", "quadrupole_coupling_size_MHz": 0.09, "highest_NQR_line_MHz": 0.073}, "H5": {"Vzz_1e21_V_per_m2": 2.68, "asymmetry": 0.05, "isotope": "2H", "quadrupole_coupling_size_MHz": 0.185, "highest_NQR_line_MHz": 0.141}}}, "ground_state": {"method": "r²SCAN+rVV10", "program": "dft", "energy_above_hull_meV_per_atom": 192, "magnetic_order": "antiferromagnetic", "kind_of_order_is_decided_in_this_method": false}, "notes_on_the_results": {"notes": ["By Löwdin's projections, Mn's d orbitals hold 5.22 electrons, and dxy + dx²−y² − (dxz + dyz)/2 − dz² is +0.02, with z along the axis of Vzz. These counts move charge from anions to cations, so they compare only between sites with like neighbours, and to about 0.03 electron. A positive imbalance makes Vzz more positive, but uneven p orbitals, which aren't counted, often outweigh it.", "Where the asymmetry is near 1, Vzz's sign and axis say little.", "The remaining notes are on the crystal's structure and ground state.", "Its volume ends 5% smaller than in the measured structure from which it began. The calculation leaves out thermal and zero-point expansion.", "The magnetic order is undecided, since the lowest states are too close to rank with confidence.", "The gap depends on the order: in r²SCAN+rVV10 and on the same k-points, another state, with a net moment of 5.0 μB per formula unit, has a gap that is 0.09 eV narrower."]}, "run_times": {"this_property": ["r²SCAN+rVV10 single point with electric field gradients (74 atoms, 75 k-points, spin-polarised): 3.9 min on 16 vCPUs (AMD EPYC).", "r²SCAN+rVV10 single point (74 atoms, 75 k-points, spin-polarised): 3.3 min on 16 vCPUs (AMD EPYC).", "Together these used 1.9 vCPU-hours."]}}